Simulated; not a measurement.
{"formula": "CsDyS4", "space_group": "P4/nbm", "property": "point defect", "of": {"defect": "Cl on S's site"}, "method": {"name": "r²SCAN+rVV10 supercell at one k-point, searched from several starting structures in PBEsol, corrected for its size, and set against HSE06's band edges", "program": "VASP 6.6.1, with our DFT code for the band edges and the permittivity, and pydefect 0.10.1 for the correction", "known_error": "Twenty donors' levels were 0.15 eV from measured ones on average, but the seven deeper than 0.1 eV were 0.4 off and the worst 1.4, and localised holes were up to 0.8 eV too deep; formation energies were 0.5 eV off for Schottky and Frenkel pairs, nearly all in halides, and a like calculation of neutral oxygen vacancies was 0.8 eV off."}, "notes": ["Charges from +1 to −1 were calculated, in a supercell of 48 atoms whose images lie 11.9 Å apart. There, at one mean-value k-point, away from Γ, VASP relaxed eleven defect structures with PBEsol, and then, with r²SCAN+rVV10, the best at each charge that the defect held. A relaxation stops, often at its first step in the second functional, once it is predicted to gain under 4 meV more in the first or 8 meV in the second, and that gain is counted. One that runs out of steps may have up to 50 meV left. The size correction (after Kumagai and Oba) uses a static permittivity of 7.0 to 10.0 by axis.", "Cl₂ is taken as no richer than at 1000 K and 1 bar, and all else is at 0 K.", "The remaining notes are on the crystal's structure and ground state.", "Dy is calculated as trivalent, with its 4f electrons held in the core, so their moment and levels are left out. Its PAW file is pslibrary's, regenerated with an added f projector that was set by agreement with VASP.", "The gap in r²SCAN+rVV10 is typically 20 to 30% too narrow, by our tests."], "caution": "Some of these results are doubtful; see the notes after them.", "values": {"host_band_gap_eV": 1.99, "stable_charges": [1, 0, -1], "transition_levels": [{"charges": "+1/0", "above_valence_band_eV": 0.39, "below_conduction_band_eV": 1.6}, {"charges": "0/-1", "above_valence_band_eV": 0.57, "below_conduction_band_eV": 1.43, "kind": "hole localised at the defect"}], "formation_energy_with_fermi_level_at_valence_band_top_eV": {"+1": 1.64, "0": 2.03, "-1": 2.6}, "formation_energy_with_fermi_level_in_mid_gap_eV": 1.6, "growth_for_these_energies": {"favours_the_defect": "most", "chemical_potentials_from_elements_at_0_K_eV": {"Cl": -2.38, "S": -0.07}, "in_equilibrium_with": ["solid Cs₂S₅ from the Materials Project", "solid Dy₆S₁₁ (structure by analogy)", "solid CsDyS₂ from the Materials Project", "solid Cs₆Dy₂₁S₃₄Cl from the Materials Project"]}, "unpaired_electrons": {"+1": 0, "0": 1, "-1": 0}, "capture_of_a_carrier": {"charge_before": 0, "captures": "electron", "zero_phonon_line_eV": 1.43, "relaxation_energy_eV": 0.45, "mean_phonon_energy_meV": 29, "huang_rhys_factor": 15.4, "classical_barrier_to_nonradiative_capture_eV": 0.53, "emission_peak_if_radiative_eV": 0.98, "emission_width_at_300_K_eV": 0.38}}, "structure": {"origin_choice": 2, "cell": {"a": 5.931, "c": 8.568}, "sites": [["Cs", "2a", 0.25, 0.25, 0], ["Dy", "2b", 0.25, 0.25, 0.5], ["S", "8m", 0.1245, 0.8755, 0.3125]], "relaxed_in": "r²SCAN+rVV10", "starting_structure": "a calculated one from the Alexandria database"}, "ground_state": {"method": "r²SCAN+rVV10", "program": "our DFT code", "energy_above_hull_meV_per_atom": 2, "magnetic_order_without_4f_moments": "none"}, "notes_on_the_results": {"notes": ["Aligned by the mean electrostatic potential, HSE06's valence-band top lies 0.34 eV below r²SCAN+rVV10's, and its conduction-band bottom 0.28 eV above r²SCAN+rVV10's, whose gap is 1.37 eV with the supercell's settings. The 4f electrons of Dy are held in the core, so any band edge, level or trapping that they would bring is left out. Unless it is said below, a deep level stays put while those edges move, so its depth changes by that edge's shift.", "At the level (0/−1) the hole is localised on a single S (one with 2 Cs and 2 Dy neighbours). Its energy is taken from the orbital that it empties, in the distorted cell with that orbital filled, since r²SCAN would spread it out, and moves with the valence-band top from r²SCAN to HSE06.", "At a charge of +1, it has 2 Dy at 2.79 Å and 5 S at 2.89 to 3.38 Å, where S had 5 S at 2.11 to 3.31 Å and 2 Dy at 2.84 Å, and 2 S atoms have moved 0.6 to 0.7 Å off their sites. At a charge of −1, it has 2 Dy at 2.70 Å and 3 S at 2.92 to 3.08 Å, where S had 1 S at 2.11 Å and 2 Dy at 2.84 Å, and lies 0.4 Å off the site. At a charge of 0 the defect has the localised hole. 57% of its orbital is on one S, with 15% on one Cl nearby. The S's 2 bonds to Dy, of 2.64 Å, lengthen by 0.10 Å, and its 2 bonds to Cs, of 3.37 Å, lengthen by 0.08 Å.", "The competing phases have Dy only as trivalent, so a real phase with another valence could raise the defect's least cost. These energies put the crystal 2 meV per atom above its competing phases of other formulas, which is within the functional's error, so it is taken as level with them, which narrows the chemical potentials' range or fixes them.", "At a charge of 0 the defect can capture an electron from the conduction-band bottom, which frees 1.43 eV. The atoms then move, by 2.8 amu^½ Å in mass-weighted distance, and give 0.45 eV to phonons, so the emission peaks at 0.98 eV. Of that relaxation, 0.13 eV is the correction for the cell's size, mostly for the ions' polarisation beyond it. The motion and its forces are only those within the cell. By the forces that set off that motion, the phonons' mean energy is 29 meV, and so the Huang–Rhys factor is 15. That makes the band 0.27 eV wide at half its height in the cold, and 0.38 eV at 300 K. The two states' parabolas cross 0.53 eV up, which is the classical barrier to capture without light. Any error in HSE06's gap passes into these energies. Stiff modes rule the phonons' mean energy, so the Huang–Rhys factor is a lower bound. The electron is taken from its band's edge, though by this method it first traps itself in this crystal, by 0.57 eV, which would lower the zero-phonon line by as much. In our tests in GaN, this method's emission peaks were 0.15 to 0.9 eV too low.", "The charge 0 is stable by only 0.09 eV, which is within this method's error, so it may not be stable at all. Only the nearest neighbours are listed, so longer bonds may be left out."]}, "run_times": {"this_property": ["Our DFT code, r²SCAN single point, 2 runs (12 atoms): 5 s (36 k-points) and 10 s (150 k-points) on 4 vCPUs (AMD EPYC).", "Our DFT code, r²SCAN single point with band energies (12 atoms, 36 k-points, bands at 65 k-points): 7 s on 16 vCPUs (AMD EPYC).", "Our DFT code, r²SCAN single point with band energies, 2 runs (12 atoms): 7 s (36 k-points, bands at 17 k-points) and 8 s (64 k-points, bands at 4 k-points) on 4 vCPUs (AMD EPYC).", "Our DFT code, HSE06 single point with band energies (12 atoms, 64 k-points, bands at 1 k-point): 84 s on 16 vCPUs (AMD EPYC).", "Our DFT code, r²SCAN DFPT Γ-point phonons, permittivity and Born charges with their ground state (12 atoms, 64 k-points, 64-point k-mesh for the field's response in a reduced basis, 672-point k-mesh for the sum of the electric susceptibility): 3.4 min on 16 vCPUs (AMD EPYC).", "pydefect, finite-size charge corrections, 22 runs: 1 to 3 s each on 4 vCPUs, summing to 45 s.", "Its runs, timed or not, include those on the perfect crystal, and any on an element, but not those behind its hull of competing phases."]}}